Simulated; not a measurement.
{"formula": "YPaV2O8", "space_group": "I-4m2", "property": "refractive index and optical absorption", "method": {"name": "r²SCAN by independent particles, moved to HSE06's gap, without excitons, local fields, phonons or spin–orbit coupling", "program": "dft", "known_error": "We have no test on magnets, and in our tests on 54 other crystals with direct gaps over 1.2 eV, it missed the refractive index measured below the gap by 3% on average."}, "notes": ["HSE06 can hold up moments and open a false gap in a compound that is really a metal, as many with one d electron or a mixed valence are.", "The onsets share the error of HSE06's gap. In our tests on seven magnetic oxides of Ti or V, HSE06's gap was 0.9 to 2.2 eV wider than the measured one.", "Coordinates of k are in the reciprocal axes of the conventional cell.", "The remaining notes are on the crystal's structure and ground state.", "Few compounds of Pa have been made, so a missing competing phase is likelier than usual.", "r²SCAN can choose the wrong magnetic order, or give one to a crystal that really has none."], "caution": "Some of these results are doubtful; see the notes after them.", "values": {"refractive_index_at_long_wavelengths": 2.38, "electronic_permittivity": 5.69, "refractive_index_at_589_nm": 2.87, "refractive_index_at_589_nm_by_polarisation": {"across c": 2.88, "along c": 2.85}, "birefringence_at_long_wavelengths": 0.013, "birefringence_at_589_nm": 0.029, "abbe_number": null, "onset_of_direct_absorption_at_1_per_μm_eV": 1.59, "onset_above_band_gap_eV": 0.12, "onset_of_direct_absorption_at_10_per_μm_eV": 1.84, "direct_absorption_at_589_nm_per_μm": 9.5, "efficiency_of_an_ideal_solar_cell_0.5_μm_thick_by_direct_absorption_percent": 27.9}, "structure": {"cell": {"a": 7.05, "c": 6.511}, "sites": [["Y", "2a", 0, 0, 0], ["Pa", "2c", 0, 0.5, 0.25], ["V", "2b", 0, 0, 0.5], ["V", "2d", 0, 0.5, 0.75], ["O", "8i", 0.1958, 0, 0.6908], ["O", "8i", 0.3167, 0, 0.0794]], "relaxed_in": "r²SCAN", "starting_structure": "a calculated one from the Alexandria database"}, "ground_state": {"method": "r²SCAN", "program": "dft", "energy_above_hull_meV_per_atom": 75, "magnetic_order": "ferromagnetic"}, "notes_on_the_results": {"notes": ["Every transition is moved up by 1.38 eV, which makes the least direct gap 1.57 eV, as in HSE06. The band gap in HSE06 is 1.47 eV, and without phonons nothing is absorbed between the two.", "The transition across r²SCAN's least direct gap, at the zone-boundary point k = (0.5, 0.5, 0.5), is forbidden or nearly so: its Kane energy 2|p|²/m is under 0.01 eV. No transition at that point up to 3.0 eV higher has a mean Kane energy of 1 eV.", "The polarisations' onsets lie close together: their spread, from where one reaches 1 per μm to where all do, is 0.05 eV.", "Up to 9 eV, the mean ε₂, smoothed by 0.1 eV, has peaks of 5.3 at 2.2 eV, 4.3 at 6.2 eV, 5.6 at 8.1 eV and 5.7 at 8.8 eV.", "Light of 589 nm lies above the direct gap, so the index there is the real part of a complex one, which we haven't tested and which can change fast with the wavelength. The mean index doesn't rise from 656 nm to 486, where it is 2.82 and 2.13, so it has no Abbe number.", "Sunlight (AM1.5G) offers 30.0 mA/cm² above the band gap of 1.47 eV, of which a film 500 nm thick on a mirror, with no reflection at its front, absorbs 25.9 by direct transitions. With only the radiative loss of a perfect absorber with that gap, a film's efficiency would be 27.9%. That is as uncertain as the absorption near the edge.", "The shift exceeds the gap that it corrects, so the strength of the absorption near the edge is uncertain. Where that absorption is strong, the index is uncertain too, even at long wavelengths. In a magnet one shift for all transitions is crude, and those within an ion's own shell, which colour many such crystals, are missing. If p, d or f levels of Pa form a band edge, spin–orbit coupling mixes them, which can brighten a weak or forbidden transition, though not one that parity forbids. r²SCAN misplaces the f levels of Pa, so the transitions from or to them are unreliable.", "The remaining notes are on the crystal's structure and ground state.", "Without a U, the gap in r²SCAN of a compound with moments on an open d shell can be several times too narrow."]}, "run_times": {"this_property": ["HSE06 single point with band energies (12 atoms, 45 k-points, bands at 5 k-points, spin-polarised): 7.7 min on 16 vCPUs (Intel Xeon).", "r²SCAN single point with independent-particle optics, 2 runs (12 atoms, 768 k-points, spin-polarised): 55 s (1 k-point for the optics, 42 empty bands) and 2.6 min (63 empty bands, k·p interpolation between the k-points) on 16 vCPUs.", "Together these used 3.0 vCPU-hours."]}}